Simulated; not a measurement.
{"formula": "C16H30N2NiO10", "space_group": "P-1", "property": "refractive index and optical absorption", "method": {"name": "r²SCAN+rVV10 by independent particles, moved to HSE06's gap, without excitons, local fields, phonons or spin–orbit coupling", "program": "dft", "known_error": "We have no test on magnets, and in our tests on 54 other crystals with direct gaps over 1.2 eV, it missed the refractive index measured below the gap by 3% on average."}, "notes": ["In a magnet one shift for all transitions is crude, and those within an ion's own shell, which colour many such crystals, are missing.", "The onsets share the error of HSE06's gap. In our tests on 44 magnetic insulators of 3d metals, HSE06 missed the measured gap, mostly an edge of absorption, by 0.7 eV on average, and was usually too wide.", "Coordinates of k are in the reciprocal axes of the conventional cell.", "The remaining notes are on the crystal's structure and ground state.", "Without a U, the gap in r²SCAN+rVV10 of a compound with moments on an open d shell can be several times too narrow.", "r²SCAN+rVV10 can choose the wrong magnetic order, or give one to a crystal that really has none."], "caution": "The crystal's structure or ground state is in some doubt; see the notes after the results.", "values": {"refractive_index_at_long_wavelengths": 1.63, "electronic_permittivity": 2.65, "refractive_index_at_589_nm": 1.65, "refractive_index_at_589_nm_by_polarisation": {"at 52° from a": 1.56, "at 43° from b": 1.68, "at 40° from c": 1.7}, "birefringence_at_long_wavelengths": 0.128, "birefringence_at_589_nm": 0.141, "abbe_number": 42, "onset_of_direct_absorption_at_1_per_μm_eV": 4.94, "onset_above_band_gap_eV": 0.27, "onset_of_direct_absorption_at_10_per_μm_eV": 5.53, "direct_absorption_at_589_nm_per_μm": 0, "efficiency_of_an_ideal_solar_cell_0.5_μm_thick_by_direct_absorption_percent": 0.0}, "structure": {"cell": {"a": 7.325, "b": 8.119, "c": 8.976, "alpha": 100.46, "beta": 113.4, "gamma": 95.77}, "sites": [["N", "2i", 0.2327, 0.9062, 0.165], ["H", "2i", 0.0732, 0.1243, 0.634], ["H", "2i", 0.1003, 0.2631, 0.8217], ["H", "2i", 0.1125, 0.6453, 0.0816], ["H", "2i", 0.1284, 0.9139, 0.7586], ["H", "2i", 0.1569, 0.3238, 0.2023], ["H", "2i", 0.2093, 0.7286, 0.9538], ["H", "2i", 0.2667, 0.8255, 0.3876], ["H", "2i", 0.2443, 0.0404, 0.3934], ["H", "2i", 0.4119, 0.2501, 0.3762], ["H", "2i", 0.3934, 0.6065, 0.3454], ["H", "2i", 0.4081, 0.5355, 0.0844], ["H", "2i", 0.4475, 0.0052, 0.0924], ["H", "2i", 0.4429, 0.2581, 0.8533], ["H", "2i", 0.5081, 0.2955, 0.2332], ["H", "2i", 0.4508, 0.9933, 0.6928], ["Ni", "1a", 0, 0, 0], ["C", "2i", 0.0377, 0.1338, 0.7421], ["C", "2i", 0.0655, 0.6281, 0.5542], ["C", "2i", 0.0716, 0.4971, 0.4209], ["C", "2i", 0.1889, 0.9106, 0.314], ["C", "2i", 0.2384, 0.7319, 0.0841], ["C", "2i", 0.3928, 0.2114, 0.247], ["C", "2i", 0.4184, 0.0279, 0.2038], ["C", "2i", 0.435, 0.6661, 0.1599], ["O", "2i", 0.1348, 0.0201, 0.8399], ["O", "2i", 0.1453, 0.7817, 0.6185], ["O", "2i", 0.1562, 0.4932, 0.3235], ["O", "2i", 0.1944, 0.2302, 0.1372], ["O", "2i", 0.5047, 0.6692, 0.332]], "relaxed_in": "r²SCAN+rVV10", "starting_structure": "a measured one from the Crystallography Open Database"}, "ground_state": {"method": "r²SCAN+rVV10", "program": "dft", "energy_above_hull_meV_per_atom": 196, "magnetic_order": "ferromagnetic", "kind_of_order_is_decided_in_this_method": false}, "notes_on_the_results": {"notes": ["Every transition is moved up by 1.65 eV, which makes the least direct gap 4.69 eV, as in HSE06. That is also its band gap, to within 0.02 eV.", "The transition across r²SCAN+rVV10's least direct gap, at the zone-boundary point k = (0, 0, 0.5), is weak: its Kane energy 2|p|²/m is 0.01 eV, as a mean over polarisations. The first transition at that point whose mean Kane energy is 1 eV or more lies 0.88 eV higher.", "Some polarisation reaches 1 per μm at 4.93 eV, and at 5.65 eV all of them do, a spread of 0.72 eV. The first polarisation lies at 31° from c and the last at 26° from a, 76° apart. In between, the strongest absorption falls back to 0.17 per μm, at 5.48 eV.", "Up to 12 eV, the mean ε₂, smoothed by 0.1 eV, has peaks of 5.3 at 5.7 eV, 0.45 at 7.3 eV and 1.8 at 8.9 eV.", "The remaining notes are on the crystal's structure and ground state.", "Its volume ends 7% smaller than in the measured structure from which it began. The calculation leaves out thermal and zero-point expansion.", "The magnetic order is undecided, since the lowest states are too close to rank with confidence. The spins lie 7.3 Å or more apart and hardly couple, so they would be paramagnetic at all but the lowest temperatures."]}, "run_times": {"this_property": ["HSE06 single point with band energies (59 atoms, 18 k-points, bands at 9 k-points, spin-polarised): 73 s on 16 vCPUs (AMD EPYC).", "r²SCAN+rVV10 single point with independent-particle optics (59 atoms, 96 k-points, 48-point k-mesh for the optics, 224 bands, k·p interpolation between the k-points, spin-polarised): 1.7 min on 16 vCPUs (AMD EPYC).", "r²SCAN+rVV10 single point with independent-particle optics (59 atoms, 96 k-points, 1 k-point for the optics, 83 empty bands, spin-polarised): 2.4 min on 16 vCPUs (AMD EPYC).", "Together these used 85 vCPU-minutes."]}}